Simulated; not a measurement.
{"material": "amorphous SiO₂/largely crystalline HfO₂ with an oxide layer of 75% Ge and 25% Pm", "family": "dipole layers between amorphous silica and largely crystalline hafnia", "design": {"dopant": "Ge", "codopant": "Pm", "share": 25}, "added_cations_1e14_per_cm2": {"Ge": 5.44, "Pm": 1.81}, "method": "Learned potentials made this structure. NEP89 quenched the two films, and PET-MAD relaxed them, and then, with every mass set to 25 u, melted the middle of the stack at 5000 K, held it at 3200 K for 4.5 ps, cooled it to 1400 K in 9 ps and then to 100 K, and relaxed it. r²SCAN in our DFT code at 500 eV (PAW, Γ point, dipole correction) then relaxed it for up to 12 steps, towards 0.12 eV/Å. Atoms tagged 0 stayed where the potentials put them, and those tagged 2 moved as one body. The undoped stacks' and crystalline oxides' values were calculated beforehand in our DFT code, with the same PAW files. A threshold shift is the vacuum step of a blank, which is the same stack with a layer of HfO₂, less this stack's. The learned potential is poor for open 4f shells, so it melted La in place of Pm, and only the DFT relaxation tells the two apart. There Pm is trivalent, with its 4f electrons held in the core, so their levels are left out of the gap.", "check_against_measurements": "This method missed its check: for six elements, differences between mean shifts were 0.32 V off, where 0.25 was allowed and predicting no change gives 0.44. That supports a large change's direction, and not its size. The other quantities are unchecked. No measured shift was compared for Ge. No measured shift was compared for Pm.", "limits": "There is no silicon channel, gate metal or fixed charge, and the layer was put at the interface by hand. The potentials have no explicit long-range electrostatics. PET-MAD's energies favour large dipoles more than r²SCAN's do, so it probably exaggerates differences between layers. The slab's free faces can set its gap. The melt's height is fixed by an assumed volume for each oxide, which the added thickness mostly repeats.", "note": "This is one small glass. Its step scatters from glass to glass by 0.6 to 1.2 V, depending on the layer, so only the mean of many is a prediction. A state's shares are as our DFT code divides it among the atoms, and another division would give other shares.", "caution": "Some of these results are doubtful; see the notes after them.", "zero_of_the_shifts": "The blank only adds HfO₂ to HfO₂, which should shift nothing, yet its vacuum step lies 0.26 ± 0.05 V from that of the stack with no layer, for an unknown cause. So the zero of these shifts is unsure by about that much, and those from the blank were mostly more negative than the measured ones. This layer's mean shift is negative from the blank and positive from the stack with no layer, so the calculation doesn't show which way it moves a threshold.", "threshold_shift_of_all_cells_V": {"mean": -0.128, "standard_error": 0.075, "cells": 126, "mean_from_the_stack_with_no_layer": 0.147}, "r2SCAN": {"vacuum_step_hafnia_less_silica_eV": -1.191, "slab_gap_eV": 3.829, "highest_filled_state_shares": {"Si": 0.0, "O": 0.96, "Hf": 0.02, "Ge": 0.01, "Pm": 0.0}, "lowest_empty_state_shares": {"Si": 0.03, "O": 0.59, "Hf": 0.12, "Ge": 0.23, "Pm": 0.03}, "threshold_shift_V": -0.425, "largest_force_left_eV_per_angstrom": 0.089, "dopants": {"Ge": {"effective_coordination_number": 4.08, "oxygen_bond_angstrom": 1.775, "share_of_its_oxygens_on_Si": 0.19, "share_of_its_oxygens_on_Hf": 0.71}, "Pm": {"effective_coordination_number": 5.36, "oxygen_bond_angstrom": 2.371, "share_of_its_oxygens_on_Si": 0.27, "share_of_its_oxygens_on_Hf": 0.73}}, "Si_O_Si_bridges": 43, "oxygens_on_one_Si": 10, "O_O_bonds": 0}, "structure_from_the_learned_potentials": {"cell_angstrom": [10.5, 10.5, 29.0], "elements": "Si O Si O O O O O O Si O O O O Si Si O Si O Si O O O O Si O Si Si O O Si O O Si Si Si O O O Si O Si O O O Si Si Si Si O O O O O O O O O O O Si Si O O Si O O Si O O O O Hf O O O O O O O O O O O Hf Hf Hf O Hf O O O O O Hf Hf O O Hf O Hf O O O Hf O O O O Hf Hf O O Hf O O O O Hf Hf O O Hf Hf O O Hf O O Hf O O O Hf Hf O O O Hf O Hf O Hf O O Ge O O O O Ge O O Pm O O Ge O O O Ge Ge Pm Ge O O O", "tags": "11101010110010101110000110000110000010011010110111100110111000100001110011112122211211121222111221212222121122212221211121121112211112211221222211111111111111111111111", "positions_angstrom": [[6.38, 9.779, 10.763], [0.094, 0.686, 10.186], [2.741, 8.873, 11.669], [9.895, 1.526, 6.118], [7.194, 2.79, 9.831], [2.95, 8.216, 5.396], [4.01, 8.847, 12.72], [3.954, 6.67, 8.821], [0.561, 6.693, 15.959], [0.332, 0.272, 11.766], [7.539, 0.433, 5.35], [5.524, 9.154, 5.321], [1.746, 7.558, 11.705], [8.316, 4.594, 7.762], [0.761, 3.118, 11.794], [4.426, 3.384, 8.644], [4.578, 8.936, 19.675], [7.281, 4.177, 8.942], [1.598, 2.704, 10.447], [0.412, 2.685, 6.661], [1.203, 8.597, 7.307], [1.874, 0.763, 8.286], [1.94, 2.366, 6.245], [7.852, 5.218, 10.066], [8.844, 5.152, 11.347], [10.326, 4.081, 6.096], [7.068, 9.426, 5.791], [8.041, 10.284, 8.391], [0.317, 2.795, 8.29], [5.633, 8.63, 9.886], [5.441, 9.032, 13.554], [9.375, 7.399, 7.342], [2.1, 6.208, 6.89], [9.219, 7.242, 5.724], [4.06, 9.236, 6.051], [2.875, 1.327, 7.096], [5.569, 10.333, 14.538], [3.12, 4.274, 8.316], [8.546, 5.795, 5.399], [9.63, 6.057, 16.288], [6.587, 9.199, 12.284], [1.636, 7.568, 6.118], [7.773, 5.441, 12.57], [5.764, 4.244, 8.291], [9.818, 3.858, 11.458], [5.982, 2.361, 10.85], [8.265, 1.59, 6.227], [4.266, 8.264, 9.081], [0.73, 6.985, 10.566], [4.612, 2.973, 10.208], [7.75, 10.05, 9.947], [0.289, 7.352, 5.191], [3.415, 0.221, 6.052], [9.913, 6.409, 11.396], [3.174, 8.91, 10.091], [9.588, 9.929, 8.055], [9.727, 9.718, 12.199], [5.718, 0.753, 10.917], [1.708, 4.11, 12.64], [7.849, 1.303, 7.805], [10.303, 8.498, 8.105], [2.657, 5.803, 8.365], [1.496, 5.974, 9.534], [7.112, 9.356, 7.423], [8.732, 4.411, 6.218], [4.313, 8.902, 7.602], [8.168, 8.371, 5.19], [0.98, 1.706, 9.304], [2.436, 0.856, 15.173], [0.072, 8.134, 9.646], [4.19, 2.051, 7.741], [7.878, 3.098, 5.725], [6.456, 9.195, 18.905], [10.345, 1.92, 15.609], [0.619, 5.389, 20.12], [9.966, 3.038, 17.931], [0.75, 4.251, 23.809], [9.499, 6.041, 17.894], [4.251, 4.251, 23.809], [0.751, 9.5, 23.81], [9.503, 1.842, 21.8], [5.361, 3.494, 18.784], [4.552, 6.018, 16.428], [7.751, 9.499, 23.809], [6.867, 0.201, 16.064], [6.382, 6.846, 16.312], [2.573, 6.52, 16.302], [4.252, 9.499, 23.81], [6.173, 5.36, 19.239], [6.002, 9.817, 21.99], [6.0, 1.844, 21.8], [9.502, 9.816, 21.989], [7.51, 2.305, 16.151], [2.956, 8.514, 16.024], [2.42, 4.923, 19.237], [2.5, 8.349, 23.38], [4.248, 7.059, 23.747], [4.287, 1.186, 20.124], [9.502, 3.1, 23.382], [6.34, 4.751, 14.748], [4.252, 5.684, 22.279], [7.753, 4.25, 23.81], [7.754, 7.058, 23.75], [4.253, 1.81, 23.757], [2.718, 8.407, 19.828], [2.501, 4.569, 21.991], [4.191, 5.489, 20.1], [0.387, 9.528, 14.728], [9.502, 4.564, 21.987], [6.002, 3.099, 23.383], [9.502, 8.349, 23.381], [7.38, 0.216, 20.142], [0.751, 7.058, 23.754], [4.253, 0.437, 22.284], [2.496, 7.095, 21.796], [6.146, 7.181, 18.455], [0.752, 1.809, 23.755], [3.112, 1.863, 17.552], [9.861, 2.941, 19.905], [9.521, 6.908, 19.621], [2.503, 1.847, 21.802], [7.885, 5.785, 20.204], [1.961, 2.541, 16.126], [2.501, 3.101, 23.384], [0.548, 8.332, 19.68], [6.07, 0.639, 17.951], [10.183, 9.941, 18.77], [6.003, 4.567, 21.992], [6.002, 7.092, 21.798], [6.241, 1.853, 19.641], [8.401, 10.282, 14.761], [2.095, 10.307, 19.275], [1.812, 2.944, 19.571], [7.753, 0.434, 22.282], [0.751, 5.686, 22.28], [7.919, 2.999, 19.798], [2.283, 4.519, 17.244], [7.751, 1.808, 23.752], [0.753, 0.437, 22.283], [10.423, 1.017, 19.843], [7.754, 5.684, 22.28], [9.505, 7.092, 21.798], [6.001, 8.35, 23.38], [2.502, 9.821, 21.993], [2.525, 6.919, 18.495], [6.246, 4.576, 13.059], [6.353, 2.961, 12.318], [1.854, 10.18, 11.959], [0.777, 10.263, 17.035], [2.657, 6.096, 14.355], [9.084, 3.014, 16.424], [3.248, 3.431, 14.866], [8.84, 0.09, 17.223], [8.745, 8.247, 13.493], [4.555, 4.933, 12.577], [6.588, 8.894, 16.834], [2.78, 1.456, 19.267], [0.368, 1.727, 12.553], [6.071, 7.764, 14.337], [9.504, 4.522, 15.668], [1.906, 9.789, 15.668], [9.865, 0.139, 15.737], [5.305, 3.6, 16.436], [3.103, 4.668, 13.555], [6.864, 5.077, 17.345], [8.424, 6.935, 15.611], [8.547, 8.602, 19.102]]}, "structure_after_r2SCAN": {"cell_angstrom": [10.5, 10.5, 29.0], "elements": "Si O Si O O O O O O Si O O O O Si Si O Si O Si O O O O Si O Si Si O O Si O O Si Si Si O O O Si O Si O O O Si Si Si Si O O O O O O O O O O O Si Si O O Si O O Si O O O O Hf O O O O O O O O O O O Hf Hf Hf O Hf O O O O O Hf Hf O O Hf O Hf O O O Hf O O O O Hf Hf O O Hf O O O O Hf Hf O O Hf Hf O O Hf O O Hf O O O Hf Hf O O O Hf O Hf O Hf O O Ge O O O O Ge O O Pm O O Ge O O O Ge Ge Pm Ge O O O", "tags": "11101010110010101110000110000110000010011010110111100110111000100001110011112122211211121222111221212222121122212221211121121112211112211221222211111111111111111111111", "positions_angstrom": [[6.357, 9.761, 10.746], [0.014, 0.658, 10.122], [2.628, 8.828, 11.573], [9.895, 1.526, 6.118], [7.19, 2.766, 9.806], [2.95, 8.216, 5.396], [3.914, 8.768, 12.567], [3.954, 6.67, 8.821], [0.379, 6.492, 15.606], [0.194, 0.179, 11.693], [7.539, 0.433, 5.35], [5.524, 9.154, 5.321], [1.696, 7.486, 11.661], [8.316, 4.594, 7.762], [0.632, 3.02, 11.787], [4.426, 3.384, 8.644], [4.249, 8.748, 19.456], [7.273, 4.161, 8.93], [1.532, 2.644, 10.473], [0.412, 2.685, 6.661], [1.203, 8.597, 7.307], [1.874, 0.763, 8.286], [1.94, 2.366, 6.245], [7.796, 5.207, 10.061], [8.788, 5.118, 11.338], [10.326, 4.081, 6.096], [7.068, 9.426, 5.791], [8.041, 10.284, 8.391], [0.317, 2.795, 8.29], [5.57, 8.638, 9.886], [5.304, 8.912, 13.42], [9.375, 7.399, 7.342], [2.1, 6.208, 6.89], [9.219, 7.242, 5.724], [4.06, 9.236, 6.051], [2.875, 1.327, 7.096], [5.346, 10.21, 14.385], [3.12, 4.274, 8.316], [8.546, 5.795, 5.399], [9.44, 5.923, 16.013], [6.54, 9.108, 12.24], [1.636, 7.568, 6.118], [7.711, 5.457, 12.544], [5.764, 4.244, 8.291], [9.713, 3.794, 11.444], [5.986, 2.341, 10.836], [8.265, 1.59, 6.227], [4.224, 8.265, 9.069], [0.678, 6.927, 10.533], [4.611, 2.944, 10.196], [7.725, 10.023, 9.933], [0.289, 7.352, 5.191], [3.415, 0.221, 6.052], [9.871, 6.351, 11.365], [3.065, 8.895, 10.002], [9.588, 9.929, 8.055], [9.598, 9.6, 12.054], [5.722, 0.738, 10.938], [1.566, 3.975, 12.685], [7.849, 1.303, 7.805], [10.303, 8.498, 8.105], [2.657, 5.803, 8.365], [1.468, 5.938, 9.503], [7.112, 9.356, 7.423], [8.732, 4.411, 6.218], [4.313, 8.902, 7.602], [8.168, 8.371, 5.19], [0.945, 1.678, 9.293], [2.146, 0.678, 14.95], [0.042, 8.102, 9.636], [4.19, 2.051, 7.741], [7.878, 3.098, 5.725], [6.148, 9.003, 18.678], [10.097, 1.802, 15.489], [0.288, 5.169, 19.894], [9.495, 3.003, 17.78], [0.433, 4.02, 23.568], [9.347, 5.946, 17.619], [3.934, 4.02, 23.568], [0.434, 9.269, 23.569], [9.186, 1.611, 21.559], [5.085, 3.309, 18.516], [4.325, 5.781, 16.341], [7.434, 9.268, 23.568], [6.622, 0.056, 15.908], [6.169, 6.654, 16.107], [2.358, 6.365, 16.116], [3.935, 9.269, 23.568], [5.877, 5.183, 19.024], [5.685, 9.586, 21.749], [5.683, 1.613, 21.559], [9.185, 9.586, 21.748], [7.217, 2.19, 15.92], [2.696, 8.379, 15.917], [2.094, 4.739, 18.988], [2.184, 8.118, 23.139], [3.931, 6.828, 23.506], [3.97, 1.003, 19.886], [9.185, 2.869, 23.141], [6.181, 4.781, 14.67], [3.935, 5.454, 22.038], [7.436, 4.019, 23.569], [7.437, 6.827, 23.509], [3.936, 1.579, 23.516], [2.391, 8.241, 19.622], [2.184, 4.338, 21.75], [3.871, 5.259, 19.866], [0.106, 9.359, 14.566], [9.185, 4.333, 21.746], [5.685, 2.868, 23.142], [9.185, 8.118, 23.14], [7.063, 0.019, 19.908], [0.434, 6.827, 23.513], [3.936, 0.207, 22.043], [2.179, 6.864, 21.555], [5.857, 7.0, 18.257], [0.435, 1.578, 23.514], [2.84, 1.695, 17.312], [9.488, 2.809, 19.719], [9.222, 6.729, 19.378], [2.186, 1.616, 21.561], [7.608, 5.576, 19.961], [1.788, 2.409, 15.852], [2.184, 2.87, 23.143], [0.23, 8.16, 19.494], [5.76, 0.466, 17.73], [9.861, 9.774, 18.575], [5.686, 4.336, 21.751], [5.685, 6.862, 21.557], [5.913, 1.666, 19.42], [8.16, 10.152, 14.576], [1.762, 10.146, 19.085], [1.521, 2.766, 19.318], [7.436, 0.204, 22.041], [0.434, 5.456, 22.039], [7.553, 2.821, 19.7], [1.968, 4.348, 16.983], [7.435, 1.577, 23.511], [0.436, 0.206, 22.042], [10.074, 0.893, 19.556], [7.437, 5.453, 22.039], [9.188, 6.861, 21.557], [5.684, 8.119, 23.139], [2.186, 9.59, 21.752], [2.196, 6.733, 18.293], [6.176, 4.581, 12.983], [6.371, 2.955, 12.294], [1.724, 10.113, 11.892], [0.493, 10.091, 16.853], [2.628, 6.002, 14.181], [8.791, 2.923, 16.204], [3.236, 3.271, 14.705], [8.55, -0.044, 17.037], [8.579, 8.196, 13.398], [4.489, 4.841, 12.428], [6.352, 8.72, 16.628], [2.467, 1.282, 19.026], [0.2, 1.622, 12.506], [5.871, 7.608, 14.174], [9.254, 4.391, 15.402], [1.628, 9.622, 15.498], [9.611, 0.023, 15.572], [5.137, 3.49, 16.255], [3.056, 4.548, 13.428], [6.691, 4.91, 17.184], [8.237, 6.844, 15.396], [8.227, 8.408, 18.88]]}, "notes_on_the_results": {"known_limit": "Where our DFT code holds a lanthanide's 4f shell in the core, it uses pslibrary's PAW files with an added f projector. That projector was set by agreement with VASP, so a repeat in VASP isn't wholly independent. "}, "run_times": ["melt and quench of 2 cells with the learned potential PET-MAD, 64 runs (167 atoms): 2,065 to 4,726 s each on 4 vCPUs (AMD EPYC, Intel Xeon).", "r²SCAN relaxation in our DFT code, 127 runs (167 atoms): 105 to 1,175 s each on 16 vCPUs (AMD EPYC, Intel Xeon).", "HSE06 single point in our DFT code, 4 runs (167 atoms): 451 to 855 s each on 16 vCPUs (AMD EPYC)."]}